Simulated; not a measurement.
{"formula": "K2Zr2O5", "space_group": "Pnna", "property": "spin–orbit splittings at the band edges", "method": {"name": "r²SCAN with spin–orbit coupling", "program": "dft", "known_error": "In our tests on 11 semiconductors with no atom heavier than tellurium, r²SCAN's split-off energies were typically 5% under the measured ones (in Carrier and Wei, arXiv:cond-mat/0403409), while its gaps are usually too narrow, and its spin splittings have had only one test against measurement (Sakano et al., arXiv:1205.3005)."}, "notes": ["The bands, and so the gap, were made self-consistent with spin–orbit coupling, with no atom moved.", "The crystal has an inversion, which with time reversal keeps every level twofold, so no band's spins are split.", "Coordinates of k are in the reciprocal axes of the conventional cell.", "The remaining notes are on the crystal's structure and ground state.", "The gap in r²SCAN is typically 20 to 30% too narrow, by our tests."], "values": {"r²SCAN_gap_without_the_coupling_eV": 4.53, "r²SCAN_gap_with_the_coupling_eV": 4.53, "valence_top_at": "Γ", "conduction_bottom_at": "zone-boundary point k = (0, 0, 0.5)", "valence_spin_splitting_meV": 0, "valence_spin_splitting_coefficient_α_eV_Å": 0, "conduction_spin_splitting_meV": 0, "conduction_spin_splitting_coefficient_α_eV_Å": 0}, "structure": {"cell": {"a": 5.854, "b": 10.799, "c": 8.725}, "sites": [["K", "8e", 0.0653, 0.1668, 0.0756], ["Zr", "8e", 0.0315, 0.0764, 0.6603], ["O", "4c", 0.25, 0, 0.2434], ["O", "4c", 0.25, 0, 0.8249], ["O", "4d", 0.4909, 0.25, 0.25], ["O", "8e", 0.1268, 0.6065, 0.949]], "relaxed_in": "r²SCAN", "starting_structure": "a measured one from the Crystallography Open Database"}, "ground_state": {"method": "r²SCAN", "program": "dft", "energy_above_hull_meV_per_atom": 13, "magnetic_order": "none"}, "notes_on_the_results": {"notes": ["Without the coupling, neither edge is a threefold level that lies clear of the other bands, so no split-off energy is given."]}, "run_times": {"this_property": ["r²SCAN+SOC single point with band energies (36 atoms, 24 k-points, with a search for the band edges over many further k-points): 38 s on 16 vCPUs (AMD EPYC)."]}}